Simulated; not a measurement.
{"formula": "Dy2Au2Sn", "space_group": "P4_2/mnm", "property": "orbital make-up of the electronic states", "method": {"name": "r²SCAN, with Löwdin's projections of the states", "program": "our DFT code", "known_error": "In our tests on 61 crystals, our DFT code and VASP agreed within 0.05 eV on a centre and 1 point on a share nine times in ten, but another choice of orbitals often changes a share by 10 to 60% of itself, and typically moves a centre by 0.1 eV, or by 0.3 for an early metal's d and 0.7 for a metal's p."}, "notes": ["Our DFT code projects the states on free atoms' orbitals, made orthogonal by Löwdin's method, and our own script averages over energy, so counts and shares are approximate.", "A shell's centre is the mean energy of the middle 80% of its filled states, over all its element's atoms, and its marks are the means around their 10% and 90% points. Its count includes its share of the bonds, so a formally empty shell has one too.", "Energies are from the Fermi level, and states are counted down to −12 eV, or −17 for Dy 5d, Sn 5s and Sn 5p. A shell may have gaps between its marks, so its centre is a mean and needn't be a level. Weight in a distant band can pull a mark far out, and the centre too.", "Densities of states are of both spins, and are converged to about 5%, except beside narrow peaks and in dips. Those at the Fermi level are averaged over about 0.1 eV, so beside a steep edge they take in its tail.", "The rest of the states lies in shells that aren't named, such as most elements' outer s, or in no orbital, as between the atoms. Most metals' empty p shells aren't projected on, so their neighbours' counts and shares take in part of that weight.", "The d shell of Dy is wide enough to take in part of the neighbours' states, so its weight in the filled states and at the Fermi level can be too high.", "These states are calculated without spin–orbit coupling, which would split Au 5d and Sn 5p.", "The remaining notes are on the crystal's structure and ground state.", "Dy is calculated as trivalent, with its 4f electrons held in the core, so their moment and levels are left out. Its PAW file is pslibrary's, regenerated with an added f projector that was set by agreement with VASP.", "The ground state's values with spin–orbit coupling are our DFT code's without it, plus the changes that VASP finds in r²SCAN, since our DFT code can't add it with our PAW files that hold 4f electrons in the core."], "caution": "The crystal's structure or ground state is in some doubt; see the notes after the results.", "values": {"filled_shells": {"Dy 5d": {"electrons_per_atom": 2.2, "centre_eV": -2.89, "lower_mark_eV": -6.6, "upper_mark_eV": -0.4}, "Au 5d": {"electrons_per_atom": 9.5, "centre_eV": -5.36, "lower_mark_eV": -6.3, "upper_mark_eV": -4.3}, "Sn 5s": {"electrons_per_atom": 1.5, "centre_eV": -7.51, "lower_mark_eV": -9.0, "upper_mark_eV": -3.2}, "Sn 5p": {"electrons_per_atom": 3.0, "centre_eV": -2.73, "lower_mark_eV": -5.9, "upper_mark_eV": -0.7}}, "states_at_the_fermi_level_per_eV_per_atom": 0.33, "mean_states_per_eV_per_atom_in_ranges_from_the_fermi_level": {"−1.5 to 0 eV": 0.49, "−0.3 to 0 eV": 0.39, "0 to 0.3 eV": 0.4, "0 to 1.5 eV": 0.54}, "shares_at_the_fermi_level_percent": {"Dy 5d": 55, "Sn 5p": 16, "Au 5d": 5, "Sn 5s": 2, "the rest": 23}, "states_at_the_fermi_level_per_eV_per_atom_of_its_element": {"Dy 5d": 0.46, "Au 5d": 0.038, "Sn 5s": 0.028, "Sn 5p": 0.27}}, "structure": {"cell": {"a": 7.846, "c": 7.503}, "sites": [["Dy", "4f", 0.1608, 0.1608, 0], ["Dy", "4g", 0.3196, 0.6804, 0], ["Au", "8j", 0.3725, 0.3725, 0.2289], ["Sn", "4d", 0, 0.5, 0.25]], "relaxed_in": "r²SCAN", "starting_structure": "a calculated one from the Materials Project"}, "ground_state": {"method": "r²SCAN", "program": "our DFT code", "energy_above_hull_meV_per_atom": 40, "magnetic_order_without_4f_moments": "none"}, "notes_on_the_results": {"notes": ["Within 1.5 eV of the Fermi level the density of states, per eV and atom and averaged over about 0.1 eV, is highest (0.91) at +1.30 eV. Within 1.5 eV of the Fermi level it is lowest (0.31) at −0.05 eV.", "The remaining notes are on the crystal's structure and ground state.", "Learned potentials relaxed some other structures of this formula and put them higher, and DFT didn't calculate them, so one may still be lower."]}, "run_times": {"this_property": ["Our DFT code, r²SCAN single point with density of states (20 atoms, 5×5×5 k-mesh, 9×9×9 k-mesh for the density of states): 49 s on 16 vCPUs (AMD EPYC)."]}}